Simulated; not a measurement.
{"fragment": "SiCl4", "formula": "SiCl4", "covered_by": "Cl*, 8 in the cell, or 5.1 a nm²", "face": "PtSi(011)", "about": "Part of a network of reactions for the thermal atomic layer deposition of PtSi on itself. The slab was cut from the crystal at rev-vdW-DF2's lattice (a = 5.657, b = 3.626, c = 5.967 Å), and is 8.2 Å thick, with its lowest 50% of atoms held and Si outermost. In rev-vdW-DF2 it had the lowest surface energy of 37 endings of 9 low-index faces that aren't polar, each in its smallest cell, at chemical potentials midway between those of the film's equilibria with its two neighbouring solids. In rev-vdW-DF2's tests of this slab with Cl, CO and an adatom, a finer k-mesh than the energies' moved an energy of adsorption by up to 0.02 eV (1.4%), and more held layers by 0.11 eV (9.7%), where the percentages are of those energies' mean size.", "method": "Plane-wave PAW DFT in our DFT code. rev-vdW-DF2 made the structures and vibrations, from starts that learned potentials proposed, and r²SCAN+rVV10, optB88-vdW and RPBE are single points on those structures. optB88-vdW is close kin to rev-vdW-DF2, so their agreement shows little. RPBE has no dispersion, so it binds large fragments too weakly, to the slab and to each other. A star marks what is adsorbed. Energies are electronic, with no zero-point energy unless they say so. PET-MAD ran with D3 dispersion. The slab is Pt48Si48, with its lowest 48 atoms held, in a cell of 1.58 nm² by 27.5 Å, with a dipole correction. Its k-mesh is 2×2 shifted for structures and 2×2 shifted for energies, which are extrapolated from a Gaussian smearing of 0.2 eV. Each energy had a search for lower electronic states. rev-vdW-DF2's also tested for a magnet, and the other methods have spin only where it found one. In a bond or a structure the slab's atoms are marked (s) and the layer's (l), and z is from the slab's highest atom under the layer alone. Atoms count as bonded within 1.22 times the sum of their covalent radii plus 0.1 Å, and hollows of different stacking aren't told apart. Wavenumbers are with the slab held still, so by the reduced mass the stretch of a bond to one of its atoms is too low, by up to about half where that atom is much the lighter. The layer is held still too, so the stretch of a heavy atom's bond to one of its light atoms can be several times too low. The layer's copies are spectators, and whatever the equation names is added to them. Every structure has that same count, which stay whole on the slab but are arranged anew, and its energy is taken against the layer alone, as its own search arranged it, which needn't be the lowest way. What is added can squeeze the spectators into the rest of a small cell, which can cost more than on a wide face at this coverage. Only a metal atom that is added, bare or in a complex, may bond to spectators, and not if one of its ligands is their like. Any other bond to one counts as another species, and so as another step. Whether such a layer would form, or last at a process's temperature, isn't tested here.", "the_layer_alone_in_rev-vdW-DF2": {"copies_by_their_bonds": {"Cl to 1 Si": 8}}, "known_errors": ["Against 9 binding energies of H, O and small molecules on Ru, Rh and Ir, derived from measurements, the mean absolute error was 0.33 eV (29% of the mean size) in rev-vdW-DF2, 0.49 (43%) in r²SCAN+rVV10, 0.33 (29%) in optB88-vdW and 0.29 (25%) in RPBE. In rev-vdW-DF2, all of them were too strong. RPBE's error is mostly that of NH₃ and two alkanes, which it binds too weakly or not at all. In rev-vdW-DF2, 7 differences between them of over 0.2 eV (0.61 on average) were 25% off, and 100% had the right sign. So rev-vdW-DF2 missed our pass mark (0.2 eV and 25%, with differences under 50% off and 85% right in sign). Trends between faces are barely tested. No measured case had a halogen, a precursor or a large ligand, or was on Mo or a compound.", "That check is of clean faces. Among spectators only two values were checked, water's binding among O on Ru and CO's barrier to burning among O on Rh (with 0.44 of a layer, against the measured 0.5), and the mean absolute error was 0.18 eV (20% of the mean size) in rev-vdW-DF2, 0.33 (37%) in r²SCAN+rVV10, 0.18 (21%) in optB88-vdW and 0.27 (30%) in RPBE. These are too few for a pass.", "A lower arrangement may exist. A fragment that is no step's reactant has seldom had such a start.", "Of 161 random states and tops on covered faces, a search twice as long from another seed found one lower by over 0.1 eV for 29 (18%), by 1.12 eV at most, and only a higher one for 25. It found one for 1 of the 2 that had none.", "In 14 random cases with no spin in the narrower cells, VASP's r²SCAN+rVV10 gave the saddles' heights over their two ends within 0.008 eV of this program's on average (1.0% of their mean size), and 0.04 eV at worst."], "search": "The learned potential PET-MAD relaxed 56 starts, and then 32 changes to the lowest. The starts brought the free molecule down onto the layer or into a hole in it, or took its poses from the clean face, so a lower form may lie behind a barrier. Another learned potential relaxed the lowest again. DFT relaxed 5 of the proposed structures.", "reaction": "SiCl4(g) → SiCl4*", "its_energy_eV": {"covered": {"rev-vdW-DF2": -0.27, "r²SCAN+rVV10": -0.29, "optB88-vdW": -0.38, "RPBE": 0.14, "range": "0.52 eV, 193% of their mean size (0.11 eV without RPBE)", "signs": "differ, but only by RPBE's"}, "clean": {"rev-vdW-DF2": -0.39, "r²SCAN+rVV10": -0.44, "optB88-vdW": -0.51, "RPBE": 0.24}}, "rise_from_the_clean_face_eV": {"rev-vdW-DF2": 0.12, "r²SCAN+rVV10": 0.14, "optB88-vdW": 0.13, "RPBE": -0.1, "range": "0.24 eV, 196% of their mean size (0.02 eV without RPBE)", "signs": "differ, but only by RPBE's"}, "in_rev-vdW-DF2": {"bonded": "it lies clear of the slab", "bonded_on_the_clean_face": "no bond to the slab", "bonds_to_the_slab_Å": "none, and the nearest contact is 4.95 Å", "own_bonds_Å": {"Cl1–Si2": 2.04, "Si2–Cl3": 2.04, "Si2–Cl4": 2.04, "Si2–Cl5": 2.04}, "bader_charge_e": 0.0, "bader_charges_e": {"Cl1": -0.71, "Si2": 2.87, "Cl3": -0.71, "Cl4": -0.72, "Cl5": -0.72}, "work_function_eV": {"the_layer_alone": 5.5, "with_it": 5.51}, "wavenumbers_cm-1": "9 17 24 27 33 37 140 141 207 208 208 396 585 586 592", "to_the_nearest_spectators_Å": ["Cl5–Cl(l) 3.62", "Cl1–Cl(l) 3.70", "Cl5–Cl(l) 3.75"], "structure_Å": "Cl1 0.00 0.00 4.40; Si2 -1.78 -0.45 5.28; Cl3 -2.95 1.21 5.34; Cl4 -1.44 -1.11 7.18; Cl5 -2.73 -1.90 4.22; Cl(l) 0.00 -2.82 2.01; Cl(l) -1.63 2.31 2.02; Cl(l) -4.88 0.22 2.01"}, "run_times": ["a search for a fragment's layers with the learned potential PET-MAD (120 atoms): 2,849 s on 16 vCPUs (AMD EPYC).", "anneals by molecular dynamics, and relaxations with a learned potential, and not DFT (104 atoms): 83 s on one shared H100.", "relaxations with a learned potential, and not DFT, 2 runs (104 to 109 atoms): 1 to 2 s each on one shared H100.", "rev-vdW-DF2 relaxation of a slab in our DFT code, 6 runs (104 to 109 atoms): 100 to 470 s each on 16 vCPUs (AMD EPYC, Intel Xeon).", "rev-vdW-DF2 single point on a slab in our DFT code, with a search for lower electronic states, 4 runs (104 to 109 atoms): 60 to 437 s each on 16 vCPUs (AMD EPYC).", "a search for a fragment's poses with the learned potential PET-MAD (101 atoms): 627 s on 16 vCPUs (Intel Xeon).", "a search for a fragment's poses among spectators with the learned potential PET-MAD (109 atoms): 385 s on 16 vCPUs (AMD EPYC).", "r²SCAN+rVV10 single point on a slab in our DFT code, with a search for lower electronic states, 2 runs (104 to 109 atoms): 184 to 254 s each on 16 vCPUs (AMD EPYC).", "optB88-vdW single point on a slab in our DFT code, with a search for lower electronic states, 2 runs (104 to 109 atoms): 36 to 40 s each on 16 vCPUs (AMD EPYC).", "RPBE single point on a slab in our DFT code, with a search for lower electronic states, 2 runs (104 to 109 atoms): 43 to 70 s each on 16 vCPUs (AMD EPYC, Intel Xeon).", "rev-vdW-DF2 force constants of an adsorbate by finite differences in our DFT code (109 atoms): 1,791 s on 16 vCPUs (Intel Xeon)."]}